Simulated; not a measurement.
{"formula": "PdH2S4O14", "space_group": "P2_1/c", "property": "one free layer's structure and bands, and the energy to peel it off the crystal", "method": {"name": "r²SCAN+rVV10, with HSE06 for the gap that is marked so", "program": "dft", "known_error": "Layers with moments or a Hubbard U are all but untested against measurement, and in our tests of r²SCAN+rVV10 on others its exfoliation energies lay within the wide scatter of measurements for three crystals and 35% under the one measurement for a fourth, the gaps of 11 monolayers were on average a fifth narrower than tunnelling spectra give on a substrate (which itself narrows them), and the ionisation energies of three dichalcogenides were within 0.15 eV of the usual values on a substrate, so that with the narrow gaps their affinities came out 0.4 to 0.6 eV too large, while wide-gap BN's ionisation energy was 1.5 eV too small. Those tests were all without HSE06."}, "notes": ["The layers touch through hydrogen atoms and may be held by hydrogen bonds, which hold none of the crystals in our tests.", "The layer's values leave out spin–orbit coupling.", "The free layer keeps the order of spins that it has within the crystal, and no other was tried.", "The shortest contact between the crystal's layers is H–O.", "The layer was relaxed with about 14 Å of vacuum between its images, keeping its symmetry, and wasn't tested for distortions or unstable vibrations. Its cell is converged to about 0.3% by its stress, with any steps made between relaxations in fixed cells.", "The space group and the ground state are the bulk crystal's, as are the sizes of the errors in the later notes, though their warnings about the method hold for the layer too.", "The remaining notes are on the crystal's structure and ground state.", "Without a U, the gap in r²SCAN+rVV10 of a compound with moments on an open d shell can be several times too narrow.", "r²SCAN+rVV10 can choose the wrong magnetic order, or give one to a crystal that really has none."], "caution": "Some of these results are doubtful; see the notes after them.", "values": {"exfoliation_energy_meV_per_Å2": 28.3, "exfoliation_energy_meV_per_atom": 42, "exfoliation_energy_without_relaxing_the_layer_meV_per_Å2": 45.3, "layer_band_gap_eV": 1.87, "layer_gap_is_direct": false, "layer_least_direct_gap_within_one_spin_eV": 2.57, "layer_valence_top_at": "Γ", "layer_conduction_bottom_at": "S", "layer_band_gap_hse06_eV": 3.42, "layer_ionisation_energy_eV": 7.43, "layer_electron_affinity_eV": 5.56, "layer_magnetic_order": "ferromagnetic", "layer_net_moment_μB_per_formula_unit": 2.0, "layer_thickness_between_outermost_nuclei_Å": 6.65, "layer_strain_when_freed_percent": {"least": -0.2, "greatest": 1.0}, "layer_spacing_in_the_crystal_Å": 8.19, "shortest_contact_between_layers_Å": 1.57}, "structure": {"free_layer": {"layer_group_in_its_standard_setting": "p2_1/b11", "cell": {"a": 6.79, "b": 9.16, "gamma": 90.0}, "columns": ["element", "x", "y", "height_Å", "moment_within_its_sphere_μB"], "atoms": [["Pd", 0.0017, 0.0, 0.0, 1.4], ["Pd", 0.5017, 0.5, 0.0, 1.4], ["H", 0.6366, 0.1953, -3.326, 0.0], ["H", 0.8667, 0.6953, -3.326, 0.0], ["H", 0.1366, 0.3047, 3.326, 0.0], ["H", 0.3667, 0.8047, 3.326, 0.0], ["S", 0.624, 0.0057, -2.198, 0.0], ["S", 0.8793, 0.5057, -2.198, 0.0], ["S", 0.1849, 0.7101, -1.666, 0.0], ["S", 0.3184, 0.2101, -1.666, 0.0], ["S", 0.6849, 0.7899, 1.666, 0.0], ["S", 0.8184, 0.2899, 1.666, 0.0], ["S", 0.124, 0.4943, 2.198, 0.0], ["S", 0.3793, 0.9943, 2.198, 0.0], ["O", 0.0051, 0.4209, -3.017, 0.01], ["O", 0.4982, 0.9209, -3.017, 0.01], ["O", 0.7353, 0.125, -2.993, 0.0], ["O", 0.768, 0.625, -2.993, 0.0], ["O", 0.1177, 0.7613, -2.94, 0.01], ["O", 0.3856, 0.2613, -2.94, 0.01], ["O", 0.1445, 0.118, -1.689, 0.07], ["O", 0.3588, 0.618, -1.689, 0.07], ["O", 0.7324, 0.4298, -1.422, 0.05], ["O", 0.771, 0.9298, -1.422, 0.05], ["O", 0.0025, 0.5961, -1.135, 0.0], ["O", 0.5008, 0.0961, -1.135, 0.0], ["O", 0.1869, 0.8128, -0.562, 0.05], ["O", 0.3164, 0.3128, -0.562, 0.05], ["O", 0.6869, 0.6872, 0.562, 0.05], ["O", 0.8164, 0.1872, 0.562, 0.05], ["O", 0.0008, 0.4039, 1.135, 0.0], ["O", 0.5025, 0.9039, 1.135, 0.0], ["O", 0.2324, 0.0702, 1.422, 0.05], ["O", 0.271, 0.5702, 1.422, 0.05], ["O", 0.6445, 0.382, 1.689, 0.07], ["O", 0.8588, 0.882, 1.689, 0.07], ["O", 0.6177, 0.7387, 2.94, 0.01], ["O", 0.8856, 0.2387, 2.94, 0.01], ["O", 0.2353, 0.375, 2.993, 0.0], ["O", 0.268, 0.875, 2.993, 0.0], ["O", 0.5051, 0.0791, 3.017, 0.01], ["O", 0.9982, 0.5791, 3.017, 0.01]], "relaxed_in": "r²SCAN+rVV10"}, "bulk_crystal": {"cell": {"a": 9.184, "b": 6.803, "c": 9.066, "beta": 116.98}, "sites": [["Pd", "2a", 0, 0, 0], ["H", "4e", 0.4693, 0.2132, 0.5598], ["S", "4e", 0.2035, 0.6818, 0.8843], ["S", "4e", 0.274, 0.1355, 0.6145], ["O", "4e", 0.0686, 0.6873, 0.7188], ["O", "4e", 0.1457, 0.0033, 0.4651], ["O", "4e", 0.1667, 0.2375, 0.1479], ["O", "4e", 0.208, 0.6475, 0.4822], ["O", "4e", 0.3559, 0.2401, 0.0339], ["O", "4e", 0.3595, 0.6226, 0.898], ["O", "4e", 0.3842, 0.0133, 0.7437]], "relaxed_in": "r²SCAN+rVV10", "starting_structure": "a calculated one from the Materials Project"}}, "ground_state": {"method": "r²SCAN+rVV10", "program": "dft", "energy_above_hull_meV_per_atom": 0, "magnetic_order": "ferromagnetic", "kind_of_order_is_decided_in_this_method": false}, "notes_on_the_results": {"notes": ["The layer changes its shape when it's freed, with atoms moving by up to 0.8 Å.", "The edges of the layer's gap belong to opposite spins.", "Where the edges lie is less sure than the gap, since other valleys may come close.", "In HSE06, by the DFT code, at the same positions and without spin–orbit coupling, the layer's gap is 3.42 eV. The crystal's gap in HSE06 is 3.43 eV.", "The remaining notes are on the crystal's structure and ground state.", "The magnetic order is undecided, since the lowest states are too close to rank with confidence."]}, "run_times": {"this_property": ["r²SCAN+rVV10 single point, 22 runs (42 atoms, spin-polarised): from 17 s (48 k-points) to 28 s (12 k-points, cell with vacuum) on 16 vCPUs (AMD EPYC), summing to 8.5 min.", "r²SCAN+rVV10 relaxation in a fixed cell, 9 runs (42 atoms, spin-polarised): from 51 s (12 k-points, cell with vacuum, 6 steps) to 81 s (48 k-points, 10 steps) on 16 vCPUs (AMD EPYC), summing to 9.7 min.", "r²SCAN+rVV10 single point with band energies, 2 runs (42 atoms, 12 k-points, spin-polarised, cell with vacuum): 75 s (bands at 32 k-points) and 84 s (bands at 40 k-points) on 16 vCPUs (AMD EPYC).", "HSE06 single point with band energies (42 atoms, 4 k-points, bands at 2 k-points, spin-polarised, cell with vacuum): 62 s on 32 vCPUs (AMD EPYC).", "HSE06 single point with band energies (42 atoms, 20 k-points, bands at 3 k-points, spin-polarised): 61 s on 16 vCPUs (AMD EPYC).", "Together these used 6.4 vCPU-hours."]}}